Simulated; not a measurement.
{"formula": "Zr3IrPd", "space_group": "Cmcm", "property": "Mössbauer parameters", "of": {"nucleus": "193Ir"}, "method": {"name": "r²SCAN", "program": "dft", "known_error": "These runs use's own PAW data, which differ from the ground state's."}, "notes": ["Spin–orbit coupling is left out, which can move the gradients at and beside Ir. In our tests it moved some heavy elements' by next to nothing, and Bi's in Bi₂Se₃ by over half."], "values": {"sites": {"Ir": {"isomer_shift_mm_per_s": 2.12, "quadrupole_splitting_mm_per_s": -1.18, "Vzz_1e21_V_per_m2": -7.6, "asymmetry": 0.23, "Vzz_axis": "along b"}}}, "structure": {"cell": {"a": 4.724, "b": 17.041, "c": 4.743}, "sites": [["Zr", "4c", 0, 0.0585, 0.25], ["Zr", "4c", 0, 0.2499, 0.25], ["Zr", "4c", 0, 0.4411, 0.25], ["Ir", "4c", 0, 0.8398, 0.25], ["Pd", "4c", 0, 0.6515, 0.25]], "relaxed_in": "r²SCAN", "starting_structure": "a calculated one from the Alexandria database"}, "ground_state": {"method": "r²SCAN", "program": "dft", "energy_above_hull_meV_per_atom": 69, "magnetic_order": "none"}, "notes_on_the_results": {"notes": ["The parameters are for atoms at rest. Velocities are for the γ ray of 73 keV. The splitting has the sign of eQVzz, for the ground level's tabulated quadrupole moment Q of +751 mb (Stone, IAEA, INDC(NDS)-0833, 2021).", "By Löwdin's projections in the DFT code, Ir's d orbitals hold 8.01 electrons, and dxy + dx²−y² − (dxz + dyz)/2 − dz² is +0.06, with z along the axis of Vzz. These counts move charge from anions to cations, so they compare only between sites with like neighbours, and to about 0.03 electron. A positive imbalance makes Vzz more positive, but uneven p orbitals, which aren't counted, often outweigh it.", "The isomer shift is against Ir metal, from the density at the nucleus by a straight line that is fitted to the measured shifts of 7 sites. So few sites make the known error itself unsure, and five of them are complex ions, which we calculated in salts of our own choice."]}, "run_times": {"this_property": ["r²SCAN single point with electric field gradients (10 atoms, 2,240 k-points): 1.8 min on 4 vCPUs (Intel Xeon).", "r²SCAN single point with electric field gradients on a coarser k-mesh as a check (10 atoms, 1,080 k-points): 55 s on 4 vCPUs (Intel Xeon).", "r²SCAN single point (10 atoms, 540 k-points): 1.7 min on 4 vCPUs (Intel Xeon).", "Together these used 17 vCPU-minutes."]}}